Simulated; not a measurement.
{"formula": "Bi2W2O9", "space_group": "Pbcn", "property": "point defect", "of": {"defect": "C on O's site", "site": ["O", "8d", 0.2498, 0.0121, 0.414]}, "method": {"name": "HSE06 supercell at one k-point, with the atoms held where r²SCAN left them after a search in PBEsol, and corrected for its size", "program": "VASP 6.6.1, with our DFT code for the band gap and the permittivities, and pydefect 0.10.1 for the correction", "known_error": "Only two deep acceptors' levels were checked, which were 0.06 and 0.13 eV deeper than measured."}, "notes": ["In such a compound of Bi and W, HSE06's gap may be too wide as well as too narrow, and the levels' depths err with it."], "caution": "Some of these results are doubtful; see the notes after them.", "structure": {"cell": {"a": 23.837, "b": 5.437, "c": 5.458}, "sites": [["Bi", "8d", 0.1963, 0.2282, 0.134], ["W", "8d", 0.0764, 0.2543, 0.6666], ["O", "4c", 0, 0.6911, 0.25], ["O", "8d", 0.0655, 0.0423, 0.4256], ["O", "8d", 0.0879, 0.4695, 0.9937], ["O", "8d", 0.1514, 0.1809, 0.7269], ["O", "8d", 0.2498, 0.0121, 0.414]], "relaxed_in": "r²SCAN", "starting_structure": "a measured one from the Crystallography Open Database"}, "values": {"host_band_gap_eV": 3.57, "stable_charges": [4, -2], "further_charges_may_be_stable": true, "transition_levels": [{"charges": "+4/-2", "above_valence_band_eV": 2.62, "below_conduction_band_eV": 0.95}]}, "ground_state": {"method": "r²SCAN", "program": "our DFT code", "energy_above_hull_meV_per_atom": 0, "magnetic_order": "none"}, "notes_on_the_results": {"notes": ["Charges from +4 to −2 were calculated, in a supercell of 208 atoms whose images lie 10.9 Å apart. There, at one mean-value k-point, away from Γ, VASP relaxed 27 defect structures with PBEsol, and then, with r²SCAN, the best at each charge that the defect held. A relaxation stops, often at its first step in the second functional, once it is predicted to gain under 4 meV more in the first or 8 meV in the second, and that gain is counted. One that runs out of steps may have up to 50 meV left. The size correction (after Kumagai and Oba) uses a static permittivity of 31 to 56 by axis. Of three sites it is on the one that is lowest at a charge of −2, by 0.18 and 0.63 eV in PBEsol. Its other charges were started only there, and on another site its levels may differ. Of the five sites that O has, only three were calculated.", "VASP then ran HSE06 on eight of the defect's structures and on the perfect cell, with the atoms held. Those are the states that were stable in r²SCAN or might become so, and the hybrid hasn't tested any other charge. The valence-band top is the perfect cell's highest level, moved by r²SCAN's step from its k-point to the true top, and the gap of 3.6 eV is HSE06's by our DFT code. These values leave out spin–orbit coupling, which narrows the ground state's gap by 0.09 eV.", "As the Fermi level rises through the gap, the defect's charge goes from +4 to −2. (+4/−2) lies 2.62 eV above the valence-band top and 0.95 eV below the conduction-band bottom. It takes more than one electron at once (negative U), and there the charge +3 lies 0.26 eV higher, +2 lies 0.75 eV higher, +1 lies 1.17 eV higher, 0 lies 1.54 eV higher and −1 lies 0.74 eV higher.", "Counting from the valence-band top, the study from r²SCAN's energies, in the same gap, has (+4/−2) at 2.55 eV.", "At a charge of −2, it has 4 Bi at 2.20 to 2.25 Å, where O had 4 Bi at 2.18 to 2.52 Å. At a charge of +4, it has 2 O at 1.28 to 1.31 Å and 1 Bi at 2.32 Å, where O had 4 Bi at 2.18 to 2.52 Å (of which 3 Bi are now 2.90 to 4.23 Å away), and lies 1.6 Å off the site, and one O atom has moved 1.6 Å towards the defect's site.", "At a charge of +3, HSE06 leaves a force of 1.3 eV/Å, net of any in the perfect cell, on an atom of a localised state that misses being stable by 0.26 eV, so that state might gain up to some tenths of an eV by relaxing.", "No charge more positive than +4 was calculated, though it may reach one, so a level may be missing. Only the nearest neighbours are listed, so longer bonds may be left out.", "The remaining notes are on the crystal's structure and ground state.", "Without spin–orbit coupling, a wide gap in r²SCAN of an oxide of Bi is typically within about 10% of the measured edge of absorption."]}, "run_times": {"this_property": ["Our DFT code, r²SCAN single point (52 atoms, 18 k-points): 34 s on 4 vCPUs (AMD EPYC).", "Our DFT code, HSE06 single point with band energies (52 atoms, 18 k-points, bands at 4 k-points): 5.3 min on 32 vCPUs (AMD EPYC).", "Our DFT code, r²SCAN single point with band energies (52 atoms, 30 k-points, bands at 4 k-points): 18 s on 16 vCPUs (AMD EPYC).", "Our DFT code, r²SCAN DFPT Γ-point phonons, permittivity and Born charges with their ground state (52 atoms, 24 k-points, further k-points of its own for the field's response): 6.8 min on 16 vCPUs (AMD EPYC).", "pydefect, finite-size charge corrections, 40 runs: 3 to 6 s each on 4 vCPUs, summing to 2.5 min.", "Its runs, timed or not, include those on the perfect crystal, and the semilocal search for the defect's structures."]}}